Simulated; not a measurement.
{"formula": "AuSbTe2", "space_group": "R-3m", "property": "optical response and colour of a metal", "method": {"name": "r²SCAN+rVV10", "program": "dft", "known_error": "In our tests on 21 metals, its reflectance near 633 nm missed the measured one by 4 percentage points in the median, but by 19 to 28 in copper, TiN and AuAl₂, and in an earlier test by 38 in VN."}, "notes": ["The spectrum is that of independent particles, without local fields or spin–orbit coupling. The free electrons' damping isn't calculated, but taken as 0.1 eV. The transitions between bands are smeared by 0.1 eV, and their lifetimes, which would smooth peaks and dips, are left out.", "A reflectance is a flat surface's at normal incidence, and the colour is that of its mirror reflection in daylight. They and ε are means over polarisations. The film is free-standing and has that mean ε, and the sunlight is AM1.5G. The sphere is far smaller than the wavelength, and a value for a range is a mean over photon energy.", "r²SCAN+rVV10 puts the filled d bands of Au too high, so any transitions from them begin too low, in a true metal by some tenths of an eV.", "The lowest plasmon is taken as the first energy at which ε₁ rises through zero with an ε₂ under 2, or under 5 if that zero is sharp. The strongest peak of energy loss can lie far higher. Over 8 eV ε₁ often grazes zero, so the plasmon can be many eV wide, and another zero could have counted. Its energy hasn't been tested against measurement."], "structure": {"cell": {"a": 4.253, "c": 20.573}, "sites": [["Au", "3a", 0, 0, 0], ["Sb", "3b", 0, 0, 0.5], ["Te", "6c", 0, 0, 0.2569]], "relaxed_in": "r²SCAN+rVV10", "starting_structure": "a calculated one from the Alexandria database"}, "values": {"unscreened_plasma_energy_of_free_electrons_eV": 6.58, "least_unscreened_plasma_energy_over_polarisations_eV": 6.49, "polarisation_of_plasmon_and_onset": "none, as they are those of the mean ε", "lowest_plasmon_eV": 16.1, "interband_onset_eV": null, "reflectance_percent": {"450 nm": 84, "550 nm": 84, "633 nm": 83, "650 nm": 82}, "permittivity_at_633_nm": {"ε1": -41, "ε2": 38}, "interband_ε2": {"0.5 eV": 21, "0.75 eV": 75, "1 eV": 46, "1.25 eV": 74, "1.5 eV": 72, "2 eV": 33, "3 eV": 6.6, "5 eV": 2.4}, "plasmonic_quality_−ε1/ε2_at_633_nm": 1.1, "colour_CIELAB": {"L*": 93, "a*": 0, "b*": 0, "C*": 1}, "sunlight_absorbed_by_an_opaque_piece_percent": 21, "daylight_through_a_10_nm_film_percent": 11, "width_of_hyperbolic_range_eV": 0.0, "absorption_of_a_small_sphere_in_water_um2_per_um3": {"400 to 700 nm": 5.5, "700 to 1350 nm": 2.0}, "mean_interband_ε2_from_800_to_2500_nm": 62}, "ground_state": {"method": "r²SCAN+rVV10", "program": "dft", "energy_above_hull_meV_per_atom": 64, "magnetic_order": "none"}, "notes_on_the_results": {"notes": ["The free electrons' plasma energy is 6.58 eV (6.5 across c and 6.8 along c). The mean ε₁ first rises through zero at 1.05 eV, but with an ε₂ of 49 that is too damped to count as a plasmon. The lowest zero that is sharp, or has little loss, is the plasmon at 16.10 eV.", "Up to 8 eV, the mean ε₂ of the transitions between bands has local peaks of 77 at 0.8 eV, 74 at 1.4 eV and 4.7 at 7.4 eV. It is already over 1 at 0.3 eV, the lowest energy that is looked at, so no onset is given. A clear window, in which it stays under 1 just above the plasmon, is looked for only where the plasmon lies under 5 eV.", "Between 0.5 and 5 eV, a small sphere of it in water absorbs with its most prominent peak at 4.60 eV, where its cross-section for each volume is 258 μm² per μm³ and ε is −3.5 + 1.8i for the polarisation that absorbs most. The sphere's plasmon needs ε₁ near −3.5 and a small ε₂.", "From 6.75 eV to 7.56 eV, ε₁ is negative for one polarisation and positive for another, and that is the widest of several such stretches. But to count as hyperbolic it has to be larger in size than ε₂ in both, and no such range is 0.05 eV wide. Within that stretch it comes nearest at 6.96 eV, where ε is −0.97 + 3.4i across c and 0.71 + 2.4i along c."]}, "run_times": {"this_property": ["r²SCAN+rVV10 single point with independent-particle optics (4 atoms, 500 k-points, 65 bands, k·p interpolation between the k-points): 36 s on 4 vCPUs (AMD EPYC)."]}}